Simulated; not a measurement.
{"formula": "K2Sn2S5", "space_group": "C2/c", "property": "relaxed structure and ground state", "method": {"name": "LDA", "program": "dft", "in_general": "The crystal is relaxed with density functional theory in a plane-wave PAW code, using LDA, the local density approximation, with spin. DFT starts from a learned potential's guess (PET-MAD or PET-OMat) where that lies near the starting structure, and from the starting structure too where the guess goes far. A few collinear magnetic orders are tried wherever a moment survives, and the relaxation keeps the starting symmetry unless such an order lowers it. All this is at 0 K, for perfectly ordered crystals, without zero-point energy, spin–orbit coupling, a Hubbard U or long-range dispersion forces.", "caveats": ["Its PAW files were made for PBE, and in tests two programs' LDA formation energies typically differed by 0.01 eV per atom, and by 0.02 in oxides."]}, "structure": {"cell": {"a": 10.909, "b": 7.566, "c": 11.371, "beta": 107.67}, "sites": [["K", "8f", 0.2229, 0.1652, 0.3185], ["Sn", "8f", 0.093, 0.3401, 0.941], ["S", "4e", 0, 0.8324, 0.25], ["S", "8f", 0.021, 0.3674, 0.1234], ["S", "8f", 0.1965, 0.0445, 0.0418]], "relaxed_in": "LDA", "starting_structure": "a calculated one from the Materials Project", "before_relaxation": {"space_group": "C2/c", "cell": {"a": 11.124, "b": 7.84, "c": 11.684, "beta": 108.38}, "sites": [["K", "8f", 0.2193, 0.165, 0.3168], ["Sn", "8f", 0.0939, 0.3439, 0.9422], ["S", "4e", 0, 0.8164, 0.25], ["S", "8f", 0.0191, 0.3687, 0.1175], ["S", "8f", 0.1964, 0.0512, 0.0379]]}}, "values": {"volume_Å3_per_atom": 24.84, "density_g_per_cm3": 3.53, "formation_energy_eV_per_atom": -0.809, "band_gap_eV": 1.37, "least_direct_gap_eV": 1.61, "magnetic_order": "none"}, "notes_on_the_results": {"notes": ["Relaxed K₂Sn₂S₅: space group C2/c, 18 atoms in the primitive cell, 24.84 Å³ per atom, 3.53 g/cm³", "Neighbours: K has 8 S at 3.02 to 3.57 Å [1 more S at 3.98 Å]. Sn has 5 S at 2.41 to 2.61 Å [SnS₅ trigonal bipyramid]. S1 has 2 Sn at 2.47 Å (116° apart) and 4 K (2 at 3.42 and 2 at 3.57 Å). S2 has 2 Sn at 2.44 and 2.54 Å (95° apart) and 3 K (1 at 3.02, 1 at 3.31 and 1 at 3.49 Å). S3 has 2 Sn at 2.41 and 2.61 Å (90° apart) and 3 K (1 at 3.08, 1 at 3.20 and 1 at 3.27 Å). The shortest Sn–Sn distance is 3.55 Å and K–Sn 3.77 Å.", "Formation energy: −0.809 eV per atom, from bcc K (space group Im-3m), white Sn (space group I4_1/amd; LDA puts this form 18 meV per atom lower than grey Sn) and orthorhombic S₈ (space group Fddd).", "Magnetism: no moments survive from a start with parallel spins.", "Band gap (LDA): 1.37 eV, indirect, from the zone-boundary point k = (1, 0, 0) to Γ. The least direct gap is 1.61 eV, at a point near k = (0, 0.24, 0). Here k is in the reciprocal axes of the conventional cell."]}, "run_times": {"this_calculation": ["LDA single point, 2 runs (18 atoms): 12 s (96 k-points) and 13 s (24 k-points, spin-polarised) on 4 vCPUs (AMD EPYC).", "LDA relaxation (18 atoms, 24 k-points, 7 steps): 13 s on 4 vCPUs (AMD EPYC).", "LDA single point with band energies (18 atoms, 24 k-points, bands at 51 k-points): 9 s on 16 vCPUs (AMD EPYC).", "LDA single point with band energies, 2 runs (18 atoms, 24 k-points): 8 s (bands at 18 k-points) and 8 s (bands at 8 k-points) on 4 vCPUs (AMD EPYC).", "Together these used 6.0 vCPU-minutes."]}}